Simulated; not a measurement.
{"property": "binding of a point defect to a dislocation", "host": "Si", "host_structure": "diamond-cubic", "dislocation": "Frank partial of interstitial type", "burgers_vector": "1/3⟨111⟩, 3.14 Å long", "line": "⟨110⟩", "fault_plane": "{111}", "form": "5/7 ring, with every atom fourfold (rings as seen along the line)", "defect": "Be in place of Si", "series": ["Substitutes for Si, and its vacancy, at the Frank partial of interstitial type in Si, by defect", "Be in place of Si at the dislocations of Si, by dislocation", "Substitutional Be at the Frank partial of interstitial type in diamond-cubic elements, by host"], "definition": "The defect's energy in the perfect crystal less that at its best place found at the core, each over the same cell without it, so that a positive value means attraction. The defect is defined by the atoms added and removed, and may take any shape. The main value has the Fermi level at the middle of each method's own gap, and on each side the charge that HSE06 makes stable there, among those found. The cores' own bands keep their filling.", "cell": "A periodic cell of 624 atoms, 15.4 Å long along the line, has two straight dislocations of opposite sign, joined by a ribbon of extrinsic stacking fault. Each lies 19 Å from the nearest other, and the cell was strained to cancel its mean stress, except along the line. One dislocation takes the defect.", "method": "Plane-wave PAW DFT in our DFT code, at 0 K, with no vibrations or spin–orbit coupling. Every run has a cutoff of 330 eV (the middle of its fade, and below the program's default for many elements) and Gaussian smearing of 0.01 eV. r²SCAN relaxed the structures, at its own lattice. The values in HSE06 and a dielectric-dependent r²SCAN hybrid (8.5% exact exchange, which is 1/ε∞ in r²SCAN) are single points on those. Each supercell's energy follows our DFT code's search for lower electronic states, magnetic ones included. The reference is a perfect supercell of 576 atoms with the same length along the line. Forces are under 0.02 eV/Å, at the k-point (¼, ¼, ¼). Charged cells have Kumagai and Oba's correction, with r²SCAN's static permittivity (a mean of 11.7), and the two cells are aligned by the potential at the atoms farthest from the cores. A charge counts only where our own test finds its carriers bound to the defect, and not spread through the cell or along a core. A carrier that only a hybrid's own relaxation would trap is missed.", "search": "At the core the learned potential PET-MAD made 66 relaxations, from unlike sites and from random leaps. At each charge of the main search another learned potential relaxed 46 starts. DFT relaxed 16 structures: the lowest of those and some sites picked for their strain or bonding, and at other charges its own lowest and some with a bond opened. The perfect crystal was searched likewise, with 8 in DFT.", "known_errors": "This kind of calculation missed its small check against measurements. In Si, r²SCAN binds neutral O 44% and neutral B 90% more strongly than measured, and neutral Au 53% more weakly, though measurements average over sites. A weaker check of sites, mostly against images of nitride alloys, passed with 9 of 10: in eight cases in GaN, AlN and diamond (four from one experiment) r²SCAN puts the solute on the observed side of the core, as its size alone would, and in GaN it picks the dislocation that gathers more Al, but not the one that gathers more Mg. Binding energies in other hosts, and the charge levels, are unchecked. In 15 repeats, a cell with 1.8 times the atoms changed r²SCAN's binding by 0.025 eV (3%) on average, and by up to 0.08 eV (20%) for a charged dopant in GaAs. In 5, a longer line changed it by 0.016 eV (1%) on average. In 29 random cases, two searches from different seeds, one twice as wide and neither with exchanges of atoms, gave main values within 0.05 eV in 25. For a vacancy and an interstitial in SiC they differed by 0.6 and 0.7 eV (19 and 66%). In 6 cases the energy at some charge differed by over 0.1 eV, so the other charges and the levels are less sure. On 67 bindings in 14 semiconductors, r²SCAN in VASP differed by 0.024 eV (2%) on average, and at most by 0.18 eV (43%), for Cu in InP. That leaves out five in which VASP ended in another spin state, and those in which it gave no value. In 58 tests of r²SCAN, PBEsol and RPBE on small cells, these settings gave forces within 0.5% of those at 600 eV with the default cores.", "charge": {"at_the_core": 0, "in_the_perfect_crystal": -2}, "binding_energy_eV": {"r²SCAN": 1.18, "HSE06": 1.3, "dielectric-dependent r²SCAN hybrid": 1.24}, "agreement": "All find attraction. They span 0.12 eV, or 10% of their mean size.", "by_charge": {"+2": {"r²SCAN at the core": "leaves holes in a band", "r²SCAN in the perfect crystal": "leaves holes in a band"}, "+1": {"r²SCAN at the core": "not calculated", "r²SCAN in the perfect crystal": "4 Si at 2.21–2.27 Å, 1.0 μB"}, "0": {"r²SCAN at the core": "4 Si at 2.28–2.48 Å, 0.0 μB", "r²SCAN in the perfect crystal": "4 Si at 2.19–2.31 Å, 0.0 μB", "binding_eV": {"r²SCAN": 1.57, "HSE06": 1.93}}, "−1": {"r²SCAN at the core": "4 Si at 2.26–2.32 Å, 1.0 μB", "r²SCAN in the perfect crystal": "4 Si at 2.20–2.29 Å, 1.0 μB", "binding_eV": {"r²SCAN": 0.93, "HSE06": 0.99}}, "−2": {"r²SCAN at the core": "4 Si at 2.27–2.43 Å, 0.0 μB", "r²SCAN in the perfect crystal": "4 Si at 2.21 Å, 0.0 μB", "binding_eV": {"r²SCAN": 0.44, "HSE06": 0.42}}}, "charge_levels": {"about": "Transitions between the charges that count, in eV above the perfect crystal's valence edge, so with no shallow, hydrogen-like ones. HSE06 has only the charges that r²SCAN makes stable in or near its gap, at the core or in the crystal. The core's are given only within the window in which the clean core stays neutral, as judged by the clean array's bands and by opening a bond to trap two carriers.", "r²SCAN": {"crystal's_gap": 0.77, "in_the_perfect_crystal": {"0/−1": 0.1, "−1/−2": 0.29}, "window": [0.16, 0.42], "at_the_core": "none found", "binding_eV_with_the_Fermi_level_at_the_window's_ends": [1.51, 1.12]}, "HSE06": {"crystal's_gap": 1.15, "in_the_perfect_crystal": {"0/−1": 0.12, "−1/−2": 0.4}, "window": [0.19, 0.8], "at_the_core": "none found", "binding_eV_with_the_Fermi_level_at_the_window's_ends": [1.86, 0.85]}}, "by_place": {"about": "r²SCAN's binding at each unlike place that it relaxed, with the charge 0 there and in the perfect crystal. It leaves out 1 where the defect didn't hold that charge or the other dislocation changed, which may be lower.", "columns": ["x from the core's middle (Å)", "y", "the clean site's volume (% over the crystal's)", "nearest atoms", "binding (eV)"], "rows": [[-2.0, -1.2, 5.0, "4 Si at 2.28–2.48 Å", 1.57], [0.1, -0.4, -2.9, "4 Si at 2.25–2.34 Å", 1.4], [-2.5, 0.0, 4.7, "5 Si at 2.31–2.61 Å", 1.12], [3.0, 0.9, -11.9, "4 Si at 2.11–2.24 Å", 0.57], [8.2, 10.2, 0.0, "4 Si at 2.20–2.26 Å", 0.2, "between the dislocations"]]}, "structures_in_r²SCAN": {"about": "Of the main states. Atoms are given in Å from the guest, with z along the line, and at the core y normal to {111}. The crystal's nearest neighbours are 2.36 Å apart. A Löwdin charge depends on its basis, and suits only a comparison of the two places.", "clean_core": {"period_ang": 3.85, "in_7.70_ang_of_line": {"rings_of_3_4_5_or_7_atoms": {"5": 4, "7": 6}, "atoms_without_their_four_usual_neighbours": {}}, "shortest_and_longest_bonds_ang": {"Si–Si": [2.26, 2.54]}, "least_and_greatest_bond_angle_deg": [86, 133]}, "at_the_core": {"ang_from_the_core's_middle": 2.3, "side": "away from the extra half-plane (stretched)", "clean_site's_Voronoi_volume_percent_over_the_crystal's": 5.0, "clean_site's_neighbours": {"Si": 4}, "electron's_potential_energy_at_the_clean_site_over_the_far_atoms'_eV": -0.25, "nearest_atoms": "4 Si at 2.28–2.48 Å", "ang_off_its_site": 0.3, "host_atoms_that_moved_over_0.3_bonds": 0, "Lowdin_charge_e": 1.29, "moment_added_to_the_cell_muB": 0.0, "atoms": ["Be 0.00 0.00 0.00", "Si -1.04 1.08 -1.71", "Si 0.22 -2.31 -0.07", "Si -0.61 1.16 2.10", "Si 1.86 0.87 1.39", "Si 2.40 2.05 -0.59", "Si 2.03 0.81 -2.64", "Si -3.01 0.27 1.87", "Si -0.01 0.05 -3.57", "Si -2.07 -3.03 -0.10", "Si -3.26 0.31 -1.94", "Si 3.60 -0.83 1.54", "Si 1.15 -3.41 1.83", "Si 1.16 -3.43 -1.98", "Si -0.82 3.65 1.83", "Si 0.10 0.06 4.17", "Si -0.89 3.58 -2.05", "Si -3.17 -2.14 1.83"]}, "in_the_perfect_crystal": {"nearest_atoms": "4 Si at 2.21 Å", "ang_off_its_site": 0.0, "host_atoms_that_moved_over_0.3_bonds": 0, "Lowdin_charge_e": 1.36, "moment_added_to_the_cell_muB": 0.0, "charge_correction_eV": 0.25, "atoms": ["Be 0.00 0.00 0.00", "Si 1.04 -0.74 1.80", "Si 1.04 -0.73 -1.80", "Si 0.00 2.21 0.00", "Si -2.08 -0.74 0.00", "Si 2.17 3.13 0.00", "Si -1.08 3.13 1.88", "Si -2.23 -3.09 0.00", "Si -3.31 -0.02 1.88", "Si 3.28 -0.02 1.93", "Si 3.28 -0.02 -1.93", "Si -3.31 -0.02 -1.88", "Si 1.11 -3.09 -1.93", "Si -1.08 3.13 -1.88", "Si 1.11 -3.09 1.93", "Si 0.03 -0.02 3.81", "Si 0.03 -0.02 -3.81"]}}, "run_times": ["r²SCAN relaxation of the host alone in the dipole's cell, with a search for lower electronic states, in our DFT code (624 atoms): 403 s on 32 vCPUs (AMD EPYC).", "a search of a defect's sites and shapes, with the learned potential PET-MAD, 2 runs (576 to 624 atoms): 201 to 265 s each on 16 vCPUs (AMD EPYC).", "r²SCAN relaxation of the defect in the dipole's cell, with a search for lower electronic states, in our DFT code, 16 runs (624 atoms): 30 to 83 s each on one H100.", "relaxations with a learned potential, and not DFT, 9 runs (576 to 624 atoms): 3 to 13 s each on one shared H100.", "HSE06 single point of the defect in the dipole's cell, with a search for lower electronic states, in our DFT code, 3 runs (624 atoms): 51 to 61 s each on one H100.", "HSE06 single point of the host alone in the dipole's cell, with a search for lower electronic states, in our DFT code (624 atoms): 51 s on one H200.", "r²SCAN relaxation of carriers that the clean core traps, in the dipole's cell, with a search for lower electronic states, in our DFT code, 2 runs (624 atoms): 420 to 443 s each on 32 vCPUs (AMD EPYC).", "dielectric-dependent r²SCAN hybrid single point of the defect in the dipole's cell, with a search for lower electronic states, in our DFT code (624 atoms): 68 s on one H100.", "dielectric-dependent r²SCAN hybrid single point of the host alone in the dipole's cell, with a search for lower electronic states, in our DFT code (624 atoms): 70 s on one H100.", "r²SCAN relaxation of the host alone in the perfect supercell, with a search for lower electronic states, in our DFT code (576 atoms): 321 s on 32 vCPUs (AMD EPYC).", "r²SCAN relaxation of the defect in the perfect supercell, with a search for lower electronic states, in our DFT code, 8 runs (576 atoms): 27 to 53 s each on one H100.", "HSE06 single point of the defect in the perfect supercell, with a search for lower electronic states, in our DFT code, 4 runs (576 atoms): 49 to 87 s each on one H100.", "HSE06 single point of the host alone in the perfect supercell, with a search for lower electronic states, in our DFT code (576 atoms): 47 s on one H100.", "dielectric-dependent r²SCAN hybrid single point of the defect in the perfect supercell, with a search for lower electronic states, in our DFT code (576 atoms): 65 s on one H100.", "dielectric-dependent r²SCAN hybrid single point of the host alone in the perfect supercell, with a search for lower electronic states, in our DFT code (576 atoms): 56 s on one H200."]}